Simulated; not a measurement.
{"formula": "C7H14AgF3O3S4Si", "space_group": "P2_1", "property": "one free layer's structure and bands, and the energy to peel it off the crystal", "method": {"name": "r²SCAN+rVV10, with HSE06 for the gap that is marked so", "program": "dft", "known_error": "In our tests its exfoliation energies lay within the wide scatter of measurements for three crystals and 35% under the one measurement for a fourth, the gaps of 11 monolayers were on average a fifth narrower than tunnelling spectra give on a substrate (which itself narrows them), and the ionisation energies of three dichalcogenides were within 0.15 eV of the usual values on a substrate, so that with the narrow gaps their affinities came out 0.4 to 0.6 eV too large, while wide-gap BN's ionisation energy was 1.5 eV too small. Those tests were all without HSE06."}, "notes": ["X lies along the layer's a, and Y along its b.", "The layer's values leave out spin–orbit coupling.", "The shortest contact between the crystal's layers is H–H.", "The layer was relaxed with about 14 Å of vacuum between its images, keeping its symmetry, and wasn't tested for distortions or unstable vibrations. Its cell is converged to about 0.3% by its stress, with any steps made between relaxations in fixed cells.", "The space group and the ground state are the bulk crystal's, as are the sizes of the errors in the later notes, though their warnings about the method hold for the layer too.", "The remaining notes are on the crystal's structure and ground state.", "r²SCAN+rVV10 puts Cu's and Ag's filled d levels too high, so such a compound's gap is typically 0.6 to 1.1 eV too narrow, and can close."], "caution": "Some of these results are doubtful; see the notes after them.", "structure": {"free_layer": {"layer_group_in_its_standard_setting": "p2_111", "cell": {"a": 6.558, "b": 8.391, "gamma": 90.0}, "columns": ["element", "x", "y", "height_Å"], "atoms": [["Ag", 0.2922, 0.5275, -1.198], ["Ag", 0.7078, 0.0275, 1.198], ["H", 0.5525, 0.3997, -7.258], ["H", 0.127, 0.2337, -6.838], ["H", 0.6689, 0.2466, -6.318], ["H", 0.1862, 0.5987, -5.858], ["H", 0.7039, 0.4476, -5.853], ["H", 0.2369, 0.0822, -5.841], ["H", 0.0374, 0.2003, -5.198], ["H", 0.3423, 0.6348, -4.452], ["H", 0.1065, 0.5374, -4.259], ["H", 0.507, 0.1515, -3.62], ["H", 0.7923, 0.1668, -1.724], ["H", 0.4074, 0.0306, -1.454], ["H", 0.8526, 0.3494, -0.909], ["H", 0.2278, 0.1134, -0.306], ["H", 0.7722, 0.6134, 0.306], ["H", 0.1474, 0.8494, 0.909], ["H", 0.5926, 0.5305, 1.454], ["H", 0.2077, 0.6668, 1.724], ["H", 0.493, 0.6515, 3.62], ["H", 0.8935, 0.0374, 4.259], ["H", 0.6577, 0.1348, 4.452], ["H", 0.9626, 0.7003, 5.198], ["H", 0.7631, 0.5821, 5.841], ["H", 0.2961, 0.9476, 5.853], ["H", 0.8138, 0.0987, 5.858], ["H", 0.3311, 0.7466, 6.318], ["H", 0.873, 0.7337, 6.838], ["H", 0.4475, 0.8998, 7.258], ["Si", 0.3612, 0.3507, -5.172], ["Si", 0.6388, 0.8507, 5.172], ["C", 0.5934, 0.3623, -6.247], ["C", 0.1738, 0.2026, -5.822], ["C", 0.2394, 0.5483, -4.912], ["C", 0.4494, 0.2727, -3.469], ["C", 0.7977, 0.848, -3.372], ["C", 0.7316, 0.2811, -1.394], ["C", 0.348, 0.1406, -1.025], ["C", 0.652, 0.6406, 1.025], ["C", 0.2684, 0.7811, 1.394], ["C", 0.2023, 0.348, 3.372], ["C", 0.5506, 0.7727, 3.469], ["C", 0.7606, 0.0483, 4.912], ["C", 0.8262, 0.7026, 5.822], ["C", 0.4066, 0.8623, 6.247], ["O", 0.1778, 0.8401, -2.608], ["O", 0.9439, 0.6457, -1.629], ["O", 0.92, 0.9262, -0.981], ["O", 0.08, 0.4262, 0.981], ["O", 0.0561, 0.1457, 1.629], ["O", 0.8223, 0.3401, 2.608], ["S", 0.6489, 0.3978, -2.806], ["S", 0.2334, 0.257, -2.344], ["S", 0.9812, 0.8118, -2.001], ["S", 0.5421, 0.2464, -0.094], ["S", 0.4579, 0.7464, 0.094], ["S", 0.0188, 0.3118, 2.001], ["S", 0.7666, 0.757, 2.344], ["S", 0.3511, 0.8978, 2.806], ["F", 0.8254, 0.7464, -4.381], ["F", 0.8217, 0.9967, -3.848], ["F", 0.6054, 0.834, -2.945], ["F", 0.3946, 0.334, 2.945], ["F", 0.1783, 0.4967, 3.848], ["F", 0.1746, 0.2464, 4.381]], "relaxed_in": "r²SCAN+rVV10"}, "bulk_crystal": {"cell": {"a": 6.582, "b": 8.467, "c": 13.326, "beta": 92.42}, "sites": [["Ag", "2a", 0.2177, -0.0059, 0.0885], ["H", "2a", 0.0151, 0.8913, 0.5428], ["H", "2a", 0.0192, 0.6243, 0.2747], ["H", "2a", 0.0944, 0.2225, 0.515], ["H", "2a", 0.0987, 0.5012, 0.1087], ["H", "2a", 0.1615, 0.4125, 0.5603], ["H", "2a", 0.1587, 0.1135, 0.322], ["H", "2a", 0.2693, 0.5823, 0.0217], ["H", "2a", 0.2817, 0.1341, 0.8705], ["H", "2a", 0.345, 0.5846, 0.4426], ["H", "2a", 0.3499, 0.3143, 0.9318], ["H", "2a", 0.3412, 0.0898, 0.4218], ["H", "2a", 0.3964, 0.0269, 0.3004], ["H", "2a", 0.5154, 0.7067, 0.3786], ["H", "2a", 0.4509, 0.7541, 0.5024], ["Si", "2a", 0.1783, 0.8346, 0.3832], ["C", "2a", 0.0357, 0.3407, 0.5295], ["C", "2a", 0.073, 0.7442, 0.2597], ["C", "2a", 0.1546, 0.6099, 0.0758], ["C", "2a", 0.2249, 0.2476, 0.8957], ["C", "2a", 0.275, 0.8171, 0.7479], ["C", "2a", 0.2753, 0.0344, 0.3539], ["C", "2a", 0.3916, 0.7068, 0.4307], ["O", "2a", 0.3411, 0.3168, 0.1944], ["O", "2a", 0.4099, 0.8972, 0.9275], ["O", "2a", 0.4372, 0.6197, 0.8788], ["S", "2a", 0.0456, 0.2139, 0.994], ["S", "2a", 0.1332, 0.3649, 0.7904], ["S", "2a", 0.2785, 0.7263, 0.1739], ["S", "2a", 0.4679, 0.7848, 0.851], ["F", "2a", 0.0865, 0.8087, 0.781], ["F", "2a", 0.2987, 0.9613, 0.7075], ["F", "2a", 0.2919, 0.7104, 0.6749]], "relaxed_in": "r²SCAN+rVV10", "starting_structure": "a measured one from the Crystallography Open Database"}}, "values": {"exfoliation_energy_meV_per_Å2": 8.8, "exfoliation_energy_meV_per_atom": 7, "layer_band_gap_eV": 3.62, "layer_gap_is_direct": null, "layer_least_direct_gap_eV": 3.66, "layer_least_direct_gap_at": "X", "layer_band_gap_hse06_eV": 4.64, "layer_ionisation_energy_eV": 4.79, "layer_electron_affinity_eV": 1.17, "layer_magnetic_order": "none", "layer_thickness_between_outermost_nuclei_Å": 14.52, "layer_strain_when_freed_percent": {"least": -0.9, "greatest": -0.4}, "layer_spacing_in_the_crystal_Å": 13.31, "shortest_contact_between_layers_Å": 2.17}, "ground_state": {"method": "r²SCAN+rVV10", "program": "dft", "energy_above_hull_meV_per_atom": 321, "magnetic_order": "none"}, "notes_on_the_results": {"notes": ["The layer's gap comes out indirect, with its valence top at Γ and its conduction bottom at X, but by under 0.1 eV, too little for the method to settle.", "In HSE06, by the DFT code, at the same positions and without spin–orbit coupling, the layer's gap is 4.64 eV, direct or nearly so. The crystal's gap in HSE06 is 4.71 eV."]}, "run_times": {"this_property": ["r²SCAN+rVV10 single point, 7 runs (66 atoms): from 18 s (24 k-points) to 27 s (12 k-points, cell with vacuum) on 16 vCPUs (AMD EPYC), summing to 2.7 min.", "r²SCAN+rVV10 relaxation in a fixed cell, 5 runs (66 atoms): from 52 s (12 k-points, cell with vacuum, 8 steps) to 98 s (24 k-points, 10 steps) on 16 vCPUs (AMD EPYC), summing to 5.6 min.", "r²SCAN+rVV10 single point with band energies, 2 runs (66 atoms, 12 k-points, cell with vacuum): 76 s (bands at 36 k-points) and 89 s (bands at 31 k-points) on 16 vCPUs (AMD EPYC).", "HSE06 single point with band energies, 2 runs (66 atoms): 37 s (8 k-points, bands at 1 k-point) and 57 s (6 k-points, bands at 3 k-points, cell with vacuum) on 32 vCPUs (AMD EPYC).", "Together these used 3.8 vCPU-hours."]}}